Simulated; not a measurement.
{"formula": "La3Y3MgS8", "space_group": "R-3m", "property": "band gap", "method": {"name": "HSE06, without phonons or spin–orbit coupling", "program": "dft", "known_error": "In our tests HSE06 closed several narrow gaps, of up to 0.3 eV, and an optical one of 0.75 eV. A zero can also be false where the real crystal has a lower symmetry."}, "notes": ["The calculation keeps the crystal's symmetry, so it could miss a gap that needs orbitals or charges to order, or atoms to pair."], "values": {"band_gap_eV": 0.0}, "structure": {"cell": {"a": 7.928, "c": 20.005}, "sites": [["La", "9d", 0.5, 0, 0.5], ["Y", "9e", 0.5, 0, 0], ["Mg", "3a", 0, 0, 0], ["S", "6c", 0, 0, 0.2567], ["S", "18h", 0.1618, 0.8382, 0.0747]], "relaxed_in": "r²SCAN", "starting_structure": "a calculated one from the Alexandria database"}, "ground_state": {"method": "r²SCAN", "program": "dft", "energy_above_hull_meV_per_atom": 26, "band_gap_eV": 0.0, "magnetic_order": "none"}, "run_times": {"this_property": ["HSE06 single point with band energies (15 atoms, 50 k-points, bands at 6 k-points): 43 s on 16 vCPUs (AMD EPYC)."]}}